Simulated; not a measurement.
{"formula": "MoRu3", "space_group": "P6_3/mmc", "property": "relaxed structure and formation energy", "method": {"name": "r²SCAN", "program": "dft", "known_error": "On alloys and other crystals with few anions or none in our tests, it missed measured formation enthalpies by 0.05 eV per atom and volumes by 1.5% on average. Its competing phases and elements may have used one too. Put on one zero, their energies agreed within 0.13 meV per atom in nine of ten, but about one magnetic run in fifty ended in another state."}, "notes": ["A learned potential took the relaxation's first steps, and DFT finished it. No distortion of lower symmetry was looked for, except any that an order of spins or orbitals brings, so the crystal may be unstable against one.", "The hull is built from a list of measured and predicted phases of these elements, in the same method. Most of those were relaxed by a learned potential and then loosely by DFT, which in a few left the potential's cell as it was.", "In our tests the cohesive energies of 22 transition metals missed by 0.4 eV per atom on average, and a compound carries its elements' errors in proportion.", "The states at the Fermi level are averaged over about 0.1 eV.", "The formation energy is relative to bcc Mo and hcp Ru.", "Our list of phases has no other structure of this formula, so none was compared.", "The relaxed crystal is itself among the listed phases, one from the Materials Project."], "values": {"formation_energy_eV_per_atom": -0.05, "energy_above_hull_meV_per_atom": 0, "cohesive_energy_eV_per_atom": 6.18, "band_gap_eV": 0.0, "states_at_fermi_level_per_eV_per_atom": 0.98, "unenhanced_sommerfeld_coefficient_mJ_per_K2_per_mol_of_atoms": 2.31, "density_g_per_cm3": 11.86, "volume_Å3_per_atom": 13.97, "magnetic_order": "none", "dimensions_of_bonding": 3, "is_polar": false, "nearest_neighbours_Å": {"Mo–Ru": 2.68}, "neighbours": {"Mo": "12 Ru (6 at 2.68 and 6 at 2.73 Å) [anticuboctahedron]", "Ru": "4 Mo (2 at 2.68 and 2 at 2.73 Å) and 8 Ru (4 at 2.68 and 4 at 2.73 Å) [anticuboctahedron]"}, "shortest_distances_of_other_pairs_Å": {"Mo–Mo": 3.82}, "lowest_mixture_of_other_formulas": [{"formula": "MoRu7", "space_group": "P-3m1", "share_of_atoms": 0.857, "formation_energy_eV_per_atom": -0.035, "structure_is_from": "our own calculations"}, {"formula": "Mo", "share_of_atoms": 0.143}], "energy_above_that_mixture_meV_per_atom": -20}, "structure": {"cell": {"a": 5.462, "c": 4.325}, "sites": [["Mo", "2c", "1/3", "2/3", 0.25], ["Ru", "6h", 0.8333, 0.6666, 0.25]], "relaxed_in": "r²SCAN", "before_relaxation": {"source": "a calculated one from the Materials Project", "space_group": "P6_3/mmc", "cell": {"a": 5.464, "c": 4.342}, "sites": [["Mo", "2c", "1/3", "2/3", 0.25], ["Ru", "6h", 0.8339, 0.6678, 0.25]]}}, "notes_on_the_results": {"notes": ["No lower state came from starting with parallel or opposed spins."]}, "run_times": {"relaxation_and_ground_state": ["The learned potential PET-MAD, first guess at the structure, which DFT may not use (8 atoms): 11 s on 4 vCPUs (Intel Xeon).", "r²SCAN single point, 16 runs: from 4 s (8 atoms, 392 k-points, light settings) to 68 s (16 atoms, 192 k-points, spin-polarised, light settings) on 4 vCPUs, summing to 3.9 min.", "r²SCAN single point (16 atoms, 192 k-points, spin-polarised, light settings): 10 s on 16 vCPUs (AMD EPYC).", "r²SCAN relaxation (8 atoms, 441 k-points, 5 steps): 3 s on one H100 GPU.", "r²SCAN relaxation (8 atoms, 972 k-points, 4 steps): 15 s on 4 vCPUs (Intel Xeon 6975P-C).", "r²SCAN single point with band energies (8 atoms, 441 k-points, bands at 166 k-points): 7 s on 4 vCPUs (AMD EPYC 9R45).", "Together these used 20 vCPU-minutes and 3 s of an H100."]}}